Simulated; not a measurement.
{"formula": "Cu2SiS3", "space_group": "Cc", "property": "point defect", "of": {"defect": "interstitial H"}, "method": {"name": "DD-RSH-CAM supercell at one k-point, with the atoms held where r²SCAN left them after a search in PBEsol, and corrected for its size", "program": "VASP 6.6.1, with our DFT code for the band gap and the permittivities, and pydefect 0.10.1 for the correction", "known_error": "Hydrogen's levels were 0.13 eV from measured ones on average in eight semiconductors."}, "notes": ["Charges from +1 to −1 were calculated, in a supercell of 48 atoms whose images lie 9.6 Å apart. There, at one mean-value k-point, away from Γ, VASP relaxed 13 defect structures with PBEsol, and then, with r²SCAN, the best at each charge that the defect held. A relaxation stops, often at its first step in the second functional, once it is predicted to gain under 4 meV more in the first or 8 meV in the second, and that gain is counted. One that runs out of steps may have up to 50 meV left. The size correction (after Kumagai and Oba) uses a static permittivity of 9.0 to 10.7 by axis.", "Only its likeliest places were calculated, so a lower one may have been missed. Only the nearest neighbours are listed, so longer bonds may be left out.", "The remaining notes are on the crystal's structure and ground state.", "r²SCAN puts Cu's and Ag's filled d levels too high, so such a compound's gap is typically 0.6 to 1.1 eV too narrow, and can close."], "structure": {"cell": {"a": 6.308, "b": 11.103, "c": 6.288, "beta": 108.32}, "sites": [["Cu", "4a", 0, 0.0875, 0], ["Cu", "4a", 0, 0.2549, 0.4969], ["Si", "4a", 0.0215, 0.4152, 0.0197], ["S", "4a", 0.3716, 0.4158, 0.1168], ["S", "4a", 0.3821, 0.2387, 0.6171], ["S", "4a", 0.387, 0.0758, 0.1442]], "relaxed_in": "r²SCAN", "starting_structure": "a calculated one from the Materials Project"}, "values": {"host_band_gap_eV": 2.95, "stable_charges": [1, -1], "transition_levels": [{"charges": "+1/-1", "above_valence_band_eV": 1.28, "below_conduction_band_eV": 1.67}]}, "ground_state": {"method": "r²SCAN", "program": "our DFT code", "energy_above_hull_meV_per_atom": 6, "magnetic_order": "none"}, "notes_on_the_results": {"notes": ["VASP then ran DD-RSH-CAM on three of the defect's structures and on the perfect cell, with the atoms held. Those are the states that were stable in r²SCAN or might become so, and the hybrid hasn't tested any other charge. The valence-band top is the perfect cell's highest level, moved by r²SCAN's step from its k-point to the true top, and the gap of 2.9 eV is DD-RSH-CAM's by our DFT code. DD-RSH-CAM's share of exact exchange falls from 100% at short range to 13% at long range, which is the inverse of the crystal's electronic permittivity, and is half way between at 0.4 Å. In our tests DD-RSH-CAM gives Cu₂O its measured gap, but makes those of CuCl, CuBr and CuI 0.5 to 0.8 eV too wide.", "As the Fermi level rises through the gap, the defect's charge goes from +1 to −1. (+1/−1) lies 1.28 eV above the valence-band top and 1.67 eV below the conduction-band bottom. It takes more than one electron at once (negative U), and there the charge 0 lies 0.97 eV higher.", "Counting from the valence-band top, the study from r²SCAN's energies, in HSE06's gap of 2.5 eV, has (+1/−1) at 0.94 eV. That puts (+1/−1) 1.51 eV below HSE06's conduction-band bottom.", "At a charge of +1, it has 1 S at 1.39 Å, and one Cu atom has moved 0.8 Å away from it. At a charge of −1, it has 2 Si at 1.54 to 1.86 Å."]}, "run_times": {"this_property": ["Our DFT code, r²SCAN DFPT permittivity and Born charges with their ground state (12 atoms, 80 k-points, further k-points of its own for the field's response): 5 s on one H100 GPU.", "Our DFT code, RPA@r²SCAN dielectric matrix at one q-point with its ground state (12 atoms, 3 k-points, 872 empty bands, 150 eV screening cutoff): 25 s on 16 vCPUs (AMD EPYC).", "Our DFT code, DD-RSH-CAM single point (12 atoms, 45 k-points): 66 s on 16 vCPUs (AMD EPYC).", "Our DFT code, DD-RSH-CAM's screened stand-in single point with band energies (12 atoms, 45 k-points, bands at 4 k-points): 3.1 min on 16 vCPUs (AMD EPYC).", "Our DFT code, r²SCAN single point (12 atoms, 45 k-points): 6 s on 4 vCPUs (AMD EPYC 9R45).", "Our DFT code, HSE06 single point with band energies (12 atoms, 45 k-points, bands at 4 k-points): 86 s on 16 vCPUs (AMD EPYC).", "Our DFT code, r²SCAN single point with band energies (12 atoms, 108 k-points, bands at 4 k-points): 20 s on 4 vCPUs (AMD EPYC).", "Our DFT code, r²SCAN DFPT Γ-point phonons, permittivity and Born charges with their ground state (12 atoms, 80 k-points, further k-points of its own for the field's response): 86 s on 16 vCPUs (AMD EPYC).", "pydefect, finite-size charge corrections, 15 runs: 2 to 3 s each on 4 vCPUs (AMD EPYC), summing to 38 s.", "Its runs, timed or not, include those on the perfect crystal, and the semilocal search for the defect's structures."]}}